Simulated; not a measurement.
{"formula": "Na2Eu(CO3)F3", "space_group": "Pbca", "property": "electric field gradients and quadrupole couplings", "method": {"name": "r²SCAN", "program": "dft", "known_error": "In our tests on 74 crystals, none a known magnet or with a U, 83 quadrupole couplings lay typically 10% from the measured ones, but small ones can be far off, and in four salts with nearly degenerate d orbitals Fe's Mössbauer splittings were mostly 1.6 to 3 times too large."}, "notes": ["The gradients are for atoms at rest. Vzz is the tensor's principal value of largest size. A coupling is the size of eQVzz/h, for the isotope's tabulated quadrupole moment Q (Stone, IAEA, INDC(NDS)-0833, 2021). A site's number counts its element's sites in the structure's order.", "Spin–orbit coupling is left out, which can move the gradients at and beside Eu. In our tests it moved some heavy elements' by next to nothing, and Bi's in Bi₂Se₃ by over half.", "The gradients are those of the magnetic state, whose order, uneven filling of the orbitals or slight distortion can give a site a gradient or an asymmetry that the structure's symmetry forbids. Where it makes a site's atoms differ, the largest is given. An NQR line leaves out the hyperfine field of that order, which would split it.", "The remaining notes are on the crystal's structure and ground state.", "r²SCAN puts Eu's filled 4f levels too high, which narrows the gap of a compound of divalent Eu or closes it, and its volume can be 5% too small. It also binds trivalent Eu too weakly, by about 0.6 eV for each Eu atom beyond its usual error, in our test against measurement.", "Beside the open 4f shell of trivalent Ce, Eu or Yb, the gap in r²SCAN usually opens at the 4f levels, and was 4 to 8 times too narrow in our tests on five oxides.", "r²SCAN can choose the wrong magnetic order, or give one to a crystal that really has none."], "caution": "Some of these results are doubtful; see the notes after them.", "structure": {"cell": {"a": 6.59, "b": 10.745, "c": 14.116}, "sites": [["Na", "8c", 0.0562, 0.0091, 0.1047], ["Na", "8c", 0.2475, 0.7187, 0.7556], ["Eu", "8c", -0.0036, 0.1851, 0.4837], ["C", "8c", -0.0013, 0.0175, 0.3218], ["O", "8c", 0.0104, 0.5612, 0.7557], ["O", "8c", 0.0431, 0.1332, 0.3115], ["O", "8c", 0.0646, 0.0145, 0.5939], ["F", "8c", 0.1553, 0.6214, 0.4812], ["F", "8c", 0.1891, 0.2164, 0.1036], ["F", "8c", 0.2028, 0.1609, 0.9172]], "relaxed_in": "r²SCAN", "starting_structure": "a measured one from the Crystallography Open Database"}, "values": {"sites": {"Na1": {"Vzz_1e21_V_per_m2": -0.8, "asymmetry": 0.27, "Vzz_axis": "at 33° to its shortest bond (to F)", "isotope": "23Na", "quadrupole_coupling_size_MHz": 2.01, "highest_NQR_line_MHz": 1.02}, "Na2": {"Vzz_1e21_V_per_m2": -1.09, "asymmetry": 0.92, "Vzz_axis": "at 34° to its shortest bond (to O)", "isotope": "23Na", "quadrupole_coupling_size_MHz": 2.75, "highest_NQR_line_MHz": 1.56}, "Eu": {"Vzz_1e21_V_per_m2": null}, "C": {"Vzz_1e21_V_per_m2": 3.01, "asymmetry": 0.27}, "O1": {"Vzz_1e21_V_per_m2": -11.4, "asymmetry": 0.99, "isotope": "17O", "quadrupole_coupling_size_MHz": 7.07, "highest_NQR_line_MHz": 1.88}, "O2": {"Vzz_1e21_V_per_m2": 11.1, "asymmetry": 0.66, "isotope": "17O", "quadrupole_coupling_size_MHz": 6.84, "highest_NQR_line_MHz": 1.91}, "O3": {"Vzz_1e21_V_per_m2": 11.6, "asymmetry": 0.58, "isotope": "17O", "quadrupole_coupling_size_MHz": 7.17, "highest_NQR_line_MHz": 2.04}, "F1": {"Vzz_1e21_V_per_m2": -2.51, "asymmetry": 0.3}, "F2": {"Vzz_1e21_V_per_m2": 1.75, "asymmetry": 0.91}, "F3": {"Vzz_1e21_V_per_m2": 1.76, "asymmetry": 0.97}}}, "ground_state": {"method": "r²SCAN", "program": "dft", "energy_above_hull_meV_per_atom": 0, "magnetic_order": "ferromagnetic", "kind_of_order_is_decided_in_this_method": false}, "notes_on_the_results": {"notes": ["In 10²¹ V/m², Vzz comes out as +8.36 (asymmetry 0.78) at Eu. That isn't given as a value, since the f shell isn't half full, and this calculation can't be relied on for which of its orbitals are filled.", "Where the asymmetry is near 1, Vzz's sign and axis say little.", "The remaining notes are on the crystal's structure and ground state.", "Its Eu has a moment of about 6 μB, which marks it as trivalent, or nearly so. The real trivalent ion has no moment in its ground state, since its orbital moment, which is left out here, cancels its spin. r²SCAN also puts its one empty majority-spin 4f level at or just above the Fermi level, which closes any real gap or makes it far too narrow.", "The magnetic order is undecided, since the lowest states are too close to rank with confidence."]}, "run_times": {"this_property": ["r²SCAN single point with electric field gradients (80 atoms, 54 k-points, spin-polarised): 5.7 min on 16 vCPUs (AMD EPYC)."]}}